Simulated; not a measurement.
{"formula": "BeSe", "space_group": "F-43m", "property": "point defect", "of": {"defect": "Mg on Be's site"}, "method": {"name": "HSE06 supercell at one k-point, with the atoms held where r²SCAN left them after a search in PBEsol, and corrected for its size", "program": "VASP 6.6.1, with our DFT code for the band gap and the permittivities, and pydefect 0.10.1 for the correction", "known_error": "This sort of defect wasn't checked systematically, but donors' levels deeper than 0.1 eV were 0.3 eV from measured ones on average, and anion vacancies' 0.5 eV."}, "notes": ["VASP then ran HSE06 on one of the defect's structures and on the perfect cell, with the atoms held. Those are the states that were stable in r²SCAN or might become so, and the hybrid hasn't tested any other charge. The valence-band top is the perfect cell's highest level, moved by r²SCAN's step from its k-point to the true top, and the gap of 3.5 eV is HSE06's by our DFT code.", "An electron that might trap itself beside it wasn't sought. Only the nearest neighbours are listed, so longer bonds may be left out.", "The remaining notes are on the crystal's structure and ground state.", "The gap in r²SCAN is typically 20 to 30% too narrow, by our tests."], "caution": "Some of these results are doubtful; see the notes after them.", "structure": {"cell": {"a": 5.162}, "sites": [["Be", "4a", 0, 0, 0], ["Se", "4c", 0.25, 0.25, 0.25]], "relaxed_in": "r²SCAN", "starting_structure": "a calculated one from the Materials Project"}, "values": {"host_band_gap_eV": 3.49, "stable_charges": [0], "transition_levels": []}, "ground_state": {"method": "r²SCAN", "program": "our DFT code", "energy_above_hull_meV_per_atom": 0, "magnetic_order": "none"}, "notes_on_the_results": {"notes": ["Charges from +2 to −2 were calculated, in a supercell of 54 atoms whose images lie 11.0 Å apart. There, at one mean-value k-point, away from Γ, VASP relaxed 13 defect structures with PBEsol, and then, with r²SCAN, the best at each charge that the defect held. A relaxation stops, often at its first step in the second functional, once it is predicted to gain under 4 meV more in the first or 8 meV in the second, and that gain is counted. One that runs out of steps may have up to 50 meV left. The size correction (after Kumagai and Oba) uses a static permittivity of 7.5.", "The defect is neutral at every Fermi level, with no level found in the gap. No positive state was found to be stable in the gap. No negative state was found to be stable in the gap.", "Counting from the valence-band top, the study from r²SCAN's energies, in the same gap, has no level in the gap.", "At a charge of 0, it has 4 Se at 2.44 Å, where Be had 4 Se at 2.24 Å.", "HSE06 often makes so wide a gap too narrow, by a few tenths of an eV or, in the widest, by over 2 eV, so levels may lie further from one edge or both than is given, and one just inside the true gap may be missed."]}, "run_times": {"this_property": ["Our DFT code, r²SCAN single point (2 atoms, 7×7×7 k-mesh): 6 s on 4 vCPUs (Intel Xeon).", "Our DFT code, HSE06 single point with band energies (2 atoms, 5×5×5 k-mesh, bands at 2 k-points): 7 s on 16 vCPUs (Intel Xeon).", "Our DFT code, r²SCAN single point with band energies (2 atoms, 8×8×8 k-mesh, bands at 4 k-points): 5 s on 4 vCPUs (Intel Xeon).", "Our DFT code, r²SCAN DFPT Γ-point phonons, permittivity and Born charges with their ground state (2 atoms, 7×7×7 k-mesh, 7×7×7 k-mesh for the density and further k-points of its own for the field's response): 4 s on 4 vCPUs (AMD EPYC).", "pydefect, finite-size charge corrections, 13 runs: 2 to 3 s each on 4 vCPUs (AMD EPYC), summing to 27 s.", "Its runs, timed or not, include those on the perfect crystal, and the semilocal search for the defect's structures."]}}